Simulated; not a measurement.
{"formula": "Ba3Bi6MgSe13", "space_group": "P2_1/m", "property": "Bader charges", "method": {"name": "r²SCAN+rVV10, with Bader's analysis of the density", "program": "our DFT code", "known_error": "In our tests on over 100 crystals, our DFT code's and VASP's mean charges of an element differed by 0.01 e in the median, and by about 0.3 e at most, in perchlorates, where our DFT code's match a calculation with all the electrons."}, "notes": ["Sites are numbered by element in the order of the structure's list, and are given only where an element's atoms differ by 0.05 e or more.", "A Bader charge is not an oxidation state: in a salt it's usually smaller, and in an alloy it also counts how the atoms share the space.", "Our own script averages the atoms' charges, and gives any maximum of the density on a bond between two like atoms of a non-metal or metalloid to those atoms.", "The values leave out spin–orbit coupling.", "The remaining notes are on the crystal's structure and ground state.", "The ground state's band edges weren't searched for again with spin–orbit coupling, so its gap with that may be too wide. The ground state's two gaps alone don't show whether spin–orbit coupling has inverted the bands.", "Without spin–orbit coupling, the gap in r²SCAN+rVV10 of a compound of Pb, Bi or Po can be far wider than the real one, as it is in PbTe and Bi₂Te₃.", "With spin–orbit coupling a gap in r²SCAN+rVV10 is usually too narrow, unless the bands are inverted, so it needn't be nearer the real one than the gap without."], "values": {"mean_charges_e": {"Ba": 1.46, "Bi": 1.13, "Mg": 1.68, "Se": -0.99}, "charges_of_unlike_sites_e": {"Bi1": 1.09, "Bi2": 1.19, "Bi3": 1.12, "Bi4": 1.1, "Bi5": 1.15, "Bi6": 1.11, "Se1": -0.95, "Se2": -1.1, "Se3": -0.85, "Se4": -0.92, "Se5": -1.18, "Se6": -1.01, "Se7": -0.94, "Se8": -1.18, "Se9": -0.94, "Se10": -0.94, "Se11": -1.07, "Se12": -0.85, "Se13": -0.87}, "mean_basin_volumes_Å3": {"Ba": 26.8, "Bi": 24.3, "Mg": 6.7, "Se": 33.6}}, "structure": {"cell": {"a": 17.207, "b": 4.238, "c": 18.383, "beta": 90.5}, "sites": [["Ba", "2e", 0.0178, 0.25, 0.3429], ["Ba", "2e", 0.2428, 0.25, 0.1759], ["Ba", "2e", 0.745, 0.25, 0.2666], ["Bi", "2e", 0.175, 0.25, 0.5239], ["Bi", "2e", 0.4017, 0.25, 0.9711], ["Bi", "2e", 0.4214, 0.25, 0.5793], ["Bi", "2e", 0.6678, 0.25, 0.6214], ["Bi", "2e", 0.8099, 0.25, 0.0438], ["Bi", "2e", 0.9897, 0.25, 0.8825], ["Mg", "2e", 0.4867, 0.25, 0.2512], ["Se", "2e", 0.1073, 0.25, 0.0354], ["Se", "2e", 0.1287, 0.25, 0.6653], ["Se", "2e", 0.2263, 0.25, 0.3581], ["Se", "2e", 0.2685, 0.25, 0.874], ["Se", "2e", 0.407, 0.25, 0.7266], ["Se", "2e", 0.4612, 0.25, 0.4041], ["Se", "2e", 0.5134, 0.25, 0.1005], ["Se", "2e", 0.619, 0.25, 0.7623], ["Se", "2e", 0.6849, 0.25, 0.9463], ["Se", "2e", 0.6943, 0.25, 0.4435], ["Se", "2e", 0.891, 0.25, 0.7677], ["Se", "2e", 0.921, 0.25, 0.1757], ["Se", "2e", 0.9255, 0.25, 0.5149]], "relaxed_in": "r²SCAN+rVV10", "starting_structure": "a guess, made by putting other elements into another crystal's structure, and relaxing or resizing it with learned potentials"}, "ground_state": {"method": "r²SCAN+rVV10", "program": "our DFT code", "energy_above_hull_meV_per_atom": 0, "magnetic_order": "none"}, "run_times": {"this_property": ["Our DFT code, r²SCAN+rVV10 single point with Bader charges (46 atoms, 32 k-points): 2.9 min on 16 vCPUs (Intel Xeon)."]}}